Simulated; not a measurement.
{"formula": "Na7Co2O6", "space_group": "C2/c", "property": "relaxed structure and ground state", "method": {"name": "r²SCAN+rVV10", "program": "dft", "in_general": "The crystal is relaxed with density functional theory in a plane-wave PAW code, using r²SCAN+rVV10, with spin. That is r²SCAN, a meta-GGA functional, with the nonlocal rVV10 term for dispersion forces. DFT starts from a learned potential's guess (PET-MAD or PET-OMat) where that lies near the starting structure, and from the starting structure too where the guess goes far. A few collinear magnetic orders are tried wherever a moment survives, and the relaxation keeps the starting symmetry unless such an order lowers it. All this is at 0 K, for perfectly ordered crystals, without zero-point energy, spin–orbit coupling or a Hubbard U.", "caveats": ["In our tests, without rVV10, r²SCAN made most magnetic metals' net moments too large, a few by over half. A weak moment can be several times too large, and even a large one may not be real.", "The ground state's runs didn't search the filling of the open d or f shell, so a state of lower energy, perhaps with a gap, may have been missed."]}, "notes": ["In our tests, without rVV10, r²SCAN made most magnetic metals' net moments too large, a few by over half. A weak moment can be several times too large, and even a large one may not be real."], "values": {"volume_Å3_per_atom": 13.82, "density_g_per_cm3": 3.0, "formation_energy_eV_per_atom": -1.458, "cohesive_energy_eV_per_atom": 3.79, "band_gap_eV": 0.0, "magnetic_order": "antiferromagnetic", "net_spin_moment_μB_per_formula_unit": 0.0, "largest_atomic_spin_moment_μB": 2.48}, "structure": {"cell": {"a": 14.48, "b": 5.681, "c": 10.459, "beta": 105.45}, "sites": [["Na", "4e", 0, 0.0731, 0.25], ["Na", "8f", 0.0592, 0.3619, 0.6503], ["Na", "8f", 0.1673, 0.4073, 0.405], ["Na", "8f", 0.2259, 0.0334, 0.8075], ["Co", "8f", 0.1249, 0.113, 0.0385], ["O", "8f", 0.096, 0.2292, 0.8742], ["O", "8f", 0.1205, 0.2711, 0.188], ["O", "8f", 0.1754, 0.176, 0.5844]], "relaxed_in": "r²SCAN+rVV10", "starting_structure": "a measured one from the Crystallography Open Database", "before_relaxation": {"space_group": "C2/c", "cell": {"a": 14.603, "b": 5.813, "c": 10.586, "beta": 104.97}, "sites": [["Na", "4e", 0, 0.0718, 0.25], ["Na", "8f", 0.0603, 0.3633, 0.6507], ["Na", "8f", 0.167, 0.4054, 0.4053], ["Na", "8f", 0.2239, 0.0334, 0.806], ["Co", "8f", 0.1238, 0.1159, 0.039], ["O", "8f", 0.0958, 0.2322, 0.8764], ["O", "8f", 0.1205, 0.2742, 0.1872], ["O", "8f", 0.1733, 0.1696, 0.5803]]}}, "measured": ["Measured at an unlisted temperature: a = 14.603 Å, b = 5.813 Å, c = 10.586 Å and β = 104.97° (Sofin et al., Solid State Sciences 6, 1163, 2004; COD 1534980). The relaxed volume is 4.5% smaller. In the measured cell, the relaxed fractional coordinates put every atom within 0.06 Å of its measured place."], "notes_on_the_results": {"notes": ["Relaxed Na₇Co₂O₆: space group C2/c, 30 atoms in the primitive cell, 13.82 Å³ per atom, 3.00 g/cm³", "Neighbours: Na1 has 4 O (2 at 2.31 and 2 at 2.37 Å) [NaO₄, with angles of 87, 98, 122 and 125°]. Na2 and Na3 have 4 O at 2.25 to 2.38 Å [NaO₄, with angles of 88 to 130°]. Na4 has 5 O at 2.39 to 2.57 Å [distorted NaO₅ square pyramid]. Co has 3 O (1 at 1.78, 1 at 1.81 and 1 at 1.82 Å) [CoO₃ trigonal plane]. O1, O2 and O3 have 1 Co at 1.78 to 1.82 Å and 5 Na at 2.25 to 2.57 Å. The shortest Na–Na distance is 2.90 Å, Na–Co 2.92 Å and Co–Co 3.72 Å.", "Formation energy: −1.458 eV per atom, from bcc Na (space group Im-3m), ferromagnetic fcc Co (space group Fm-3m, lower in r²SCAN+rVV10 than its usual form) and O₂ molecules.", "Magnetism: antiferromagnetic, with no net moment. Spins are opposed in all of the Co–Co pairs at 3.72 Å and in all at 4.21 Å. The spins form alternating (010) layers, 1.3 to 1.6 Å apart. The moments within atomic spheres, whose radii are about 0.4 of each atom's shortest bond and so grow with it, are Co ±2.48, O1 ±0.25, O2 ±0.25, O3 ±0.26 μB.", "This is the lowest state found from 12 collinear starts. On the structure relaxed from parallel spins, rougher runs with fewer k-points give the states these energies in meV per Co, by the share of Co–Co pairs that are opposed: this order (all at 3.72 Å, all at 4.21 Å and all at 5.39 Å), −12.4; all at 3.72 Å, none at 4.21 Å and none at 5.39 Å, −8.0; all at 3.72 Å, half at 4.21 Å and all at 5.39 Å, −5.2; none at 3.72 Å, all at 4.21 Å and all at 5.39 Å, −2.6; parallel, 0. With the full k-points, and relaxed only where that promised a gain, this state lies 12.4 meV per Co below parallel spins. Relaxing this order promised next to no gain, so its structure is the one to which the parallel start relaxed. The list leaves out further states, from −1.7 up.", "Band gap (r²SCAN+rVV10): none, or under 0.05 eV. Its Fermi level lies less than 0.1 eV above a gap of about 1.1 eV, with 2 electrons between them for every 30 atoms, and less than 0.1 eV below a gap of about 0.9 eV, with 2 holes between them for every 30 atoms. The density of states at the Fermi level, averaged over about 0.1 eV, is 0.63 per eV per atom."]}, "run_times": {"this_calculation": ["The learned potential PET-OMat, first guess at the structure, which DFT may not use (30 atoms): 11 s on 4 vCPUs (AMD EPYC).", "r²SCAN+rVV10 single point, 15 runs: from 11 s (30 atoms, 100 k-points, light settings) to 75 s (60 atoms, 50 k-points, spin-polarised, light settings) on 16 vCPUs, summing to 9.4 min.", "r²SCAN+rVV10 relaxation (30 atoms, 108 k-points, spin-polarised, 5 steps): 33 s on 16 vCPUs (AMD EPYC).", "r²SCAN+rVV10 single point with band energies (30 atoms, 240 k-points, bands at 166 k-points, spin-polarised): 3.5 min on 16 vCPUs (AMD EPYC).", "Together these used 3.6 vCPU-hours."]}}